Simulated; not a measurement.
{"formula": "Ca2Rh", "space_group": "Fm-3m", "property": "phonon spectrum", "method": {"name": "harmonic phonons by finite displacements in r²SCAN", "program": "The DFT code for the forces and phonopy 4.13 for the interpolation, with our own scripts for the force constants and sums", "known_error": "In our tests on crystals that r²SCAN makes metals without moments, the entropy at 298 K was typically 2% from the measured one and at worst 13% too low (13 crystals), the highest optical frequency at Γ, without any longitudinal shift, typically 4% and at worst 14% (14), and the zone's boundary wasn't tested."}, "notes": ["The force constants are from frozen waves at 8 distinct wavevectors, on a superlattice that is at least 19 Å across. The softest waves were calculated again with more k-points.", "The electrons are smeared by 0.15 eV, which weakens any anomaly that comes from the Fermi surface.", "The sums over the modes are given whether or not the crystal survives to each temperature, and leave out anharmonicity, thermal expansion and the electrons' part.", "The k-points can move a metal's low modes far: in our tests a denser mesh raised one by half in one metal, and made a large imaginary one real in another.", "An instability that the Fermi surface causes between the calculated wavevectors could be missed, as could a weak one to a uniform strain.", "The Debye temperature is that of a Debye spectrum with the same mean frequency, and can lie far from the usual one, which rests on the sound waves.", "The dispersion's lines are in the reciprocal axes of the conventional cell, and run from Γ up to the wave that doubles the primitive cell. A point with * is interpolated, which is least sure for the lowest branches, and can make a real mode imaginary.", "The remaining notes are on the crystal's structure and ground state.", "A real form can lie above another if it is made at high pressure or temperature. DFT can also misrank two forms, as r²SCAN puts rutile above anatase, and hcp Co above bcc."], "caution": "Some of these results are doubtful; see the notes after them.", "values": {"has_imaginary_modes": null, "highest_frequency_cm-1": 230, "optical_frequencies_at_gamma_cm-1": [131, 131, 131, 199, 199, 199], "frequencies_at_zone_boundary_cm-1": {"X": [6, 68, 68, 86, 86, 108, 192, 192, 224], "L": [71, 71, 107, 139, 152, 152, 161, 161, 166]}, "dispersion_cm-1": {"(ζ, 0, 0)": {"ζ = 0": [0, 0, 0, 131, 131, 131, 199, 199, 199], "ζ = 1/4*": [17, 17, 57, 127, 127, 143, 184, 197, 197], "ζ = 1/2": [34, 34, 88, 115, 115, 141, 177, 194, 194], "ζ = 3/4*": [52, 52, 77, 100, 100, 103, 193, 193, 210], "ζ = 1": [6, 68, 68, 86, 86, 108, 192, 192, 224]}, "(ζ, ζ, 0)": {"ζ = 0": [0, 0, 0, 131, 131, 131, 199, 199, 199], "ζ = 1/4*": [22, 51, 65, 123, 139, 140, 181, 183, 198], "ζ = 1/2": [38, 74, 96, 106, 138, 145, 161, 163, 211], "ζ = 3/4*": [29, 83, 87, 94, 96, 108, 181, 185, 224], "ζ = 1": [6, 68, 68, 86, 86, 108, 192, 192, 224]}, "(ζ, ζ, ζ)": {"ζ = 0": [0, 0, 0, 131, 131, 131, 199, 199, 199], "ζ = 1/8*": [29, 29, 39, 132, 132, 132, 193, 194, 194], "ζ = 1/4": [51, 51, 73, 133, 136, 136, 181, 183, 183], "ζ = 3/8*": [66, 66, 98, 136, 143, 143, 171, 171, 171], "ζ = 1/2": [71, 71, 107, 139, 152, 152, 161, 161, 166]}}, "density_of_states": {"bin_width_cm-1": 20, "percent_of_modes": [0, 3, 8, 13, 13, 15, 10, 7, 10, 14, 5, 2]}, "mean_frequency_cm-1": 124, "mean_frequency_by_element_cm-1": {"Ca": 142, "Rh": 89}, "debye_temperature_of_the_mean_frequency_K": 238, "widest_gap_cm-1": 0, "zero_point_energy_meV_per_atom": 23.1, "vibrational_free_energy_meV_per_atom": {"50 K": 22, "100 K": 16, "200 K": -9, "298 K": -47, "600 K": -204, "1000 K": -473}, "vibrational_entropy_J_per_K_mol_atoms": {"50 K": 6.2, "100 K": 16.6, "200 K": 31.4, "298 K": 40.9, "600 K": 58.0, "1000 K": 70.7}, "isochoric_heat_capacity_J_per_K_mol_atoms": {"50 K": 10.7, "100 K": 18.9, "200 K": 23.1, "298 K": 24.1, "600 K": 24.7, "1000 K": 24.9}, "isochoric_specific_heat_at_298_K_J_per_g_K": 0.395, "mean_on_site_force_constant_N_per_m": {"Ca": 54, "Rh": 53}, "rms_displacement_along_one_axis_at_298_K_Å": null, "rms_displacement_along_one_axis_at_0_K_Å": null}, "structure": {"cell": {"a": 6.878}, "sites": [["Ca", "8c", 0.25, 0.25, 0.25], ["Rh", "4a", 0, 0, 0]], "relaxed_in": "r²SCAN", "starting_structure": "a calculated one from the Materials Project"}, "ground_state": {"method": "r²SCAN", "program": "dft", "energy_above_hull_meV_per_atom": 118, "magnetic_order": "none"}, "notes_on_the_results": {"notes": ["The mode of 6 cm⁻¹ at X is within the calculation's noise of zero, and so might be imaginary.", "The zone's boundary is listed only where a wave doubles the cell. The softest mode there has 100% of its kinetic energy on Ca, and moves the atoms mostly along the wavevector. Ca moves furthest.", "The spectrum has no gap wider than 6 cm⁻¹.", "A mode at Γ or on the zone's boundary is too soft, beside the calculation's noise, to be sure of its frequency or that it's real, so the displacements are unsettled and may be far off, and the sums at 50 to 200 K are less sure than the rest.", "The remaining notes are on the crystal's structure and ground state.", "Another structure of this formula, one from Alexandria in space group I4/mcm, lies 101 meV per atom below the crystal."]}, "run_times": {"this_property": ["r²SCAN single point, 2 runs (3 atoms): 10 s (12×12×12 k-mesh) and 21 s (16×16×16 k-mesh) on 4 vCPUs (Intel Xeon).", "r²SCAN single point, 15 runs: from 16 s (3 atoms, 12×12×12 k-mesh) to 1.8 min (12 atoms, 432 k-points) on 16 vCPUs, summing to 13 min.", "phonopy, phonon spectrum and thermal properties from given force constants (3 atoms): 1 s on 4 vCPUs (Intel Xeon).", "phonopy, phonon density of states from given force constants (3 atoms): 2 s on 4 vCPUs (AMD EPYC).", "phonopy, phonon dispersion from given force constants (3 atoms): 1 s on 4 vCPUs (Intel Xeon).", "Together these used 3.6 vCPU-hours."]}}